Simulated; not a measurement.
{"formula": "BP", "space_group": "F-43m", "property": "the elastic constants, and the bulk, shear and Young's moduli", "method": {"name": "small strains, starting from the crystal as relaxed in BLYP", "program": "our DFT code", "run_in": "BLYP", "as_run": ["Our DFT code strained the relaxed crystal, in BLYP."], "in_general": "The cell is strained slightly along each independent direction, its atoms are relaxed, and the elastic constants are read from the stresses, in the ground state's own method and magnetic order. The moduli are Hill's means for a dense polycrystal at 0 K. They say how a perfect crystal gives at first, and nothing of when it yields or breaks. Our DFT code, VASP or ABINIT gives the forces and stresses, and our own scripts fit the constants to them. Outside our DFT code they also relax the atoms, and they correct VASP's stress for its cutoff."}, "notes": ["Our DFT code strained the relaxed crystal, in BLYP."], "values": {"bulk_modulus_in_GPa": 148, "shear_modulus_in_GPa": 159, "Young's_modulus_in_GPa": 351}, "structure": {"cell": {"a": 4.596}, "sites": [["B", "4a", 0, 0, 0], ["P", "4c", 0.25, 0.25, 0.25]], "relaxed_in": "BLYP", "starting_structure": "a measured one from the Crystallography Open Database"}, "notes_on_the_results": {"notes": ["Elastic constants in GPa (atoms relaxed under strains of about 1%): C₁₁ = 328, C₁₂ = 58.5, C₄₄ = 177.", "A polycrystal, by Hill's mean: bulk modulus 148 GPa, shear modulus 159 GPa, Young's modulus 351 GPa, Poisson's ratio 0.11."]}, "run_times": {"this_calculation": ["Our DFT code, BLYP relaxation in a fixed cell for the elastic constants, 2 runs (2 atoms, 9×9×9 k-mesh, 3 steps): 2 s each on 4 vCPUs (Intel Xeon)."]}}